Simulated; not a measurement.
{"formula": "RaFe2Se4", "space_group": "I4/m", "property": "band gap", "method": {"name": "HSE06, without phonons or spin–orbit coupling, but for the values that name the coupling", "program": "dft", "known_error": "In our tests on 44 magnetic insulators of 3d metals, HSE06 missed the measured gap, mostly an edge of absorption, by 0.7 eV on average, and was usually too wide."}, "notes": ["HSE06 can open a false gap in a magnetic chalcogenide, pnictide or intermetallic compound of V, Cr, Fe, Co or Ni that is really a metal, or make a real gap far too wide: in one of our tests three times the measured one.", "That is with the moments along c, and is only an estimate, since a magnet's band edges may be other states in the two methods.", "Coordinates of k are in the reciprocal axes of the conventional cell.", "The remaining notes are on the crystal's structure and ground state.", "Nearly all the compounds of Ra from which the hull is built are copies of like elements' compounds, so a missing competing phase is likelier than usual.", "r²SCAN+rVV10 can choose the wrong magnetic order, or give one to a crystal that really has none."], "structure": {"cell": {"a": 8.109, "c": 5.511}, "sites": [["Ra", "2a", 0, 0, 0], ["Fe", "4d", 0, 0.5, 0.25], ["Se", "8h", 0.2029, 0.383, 0]], "relaxed_in": "r²SCAN+rVV10", "starting_structure": "a calculated one, made by putting other elements into a structure from the Materials Project or the Crystallography Open Database, with its cell estimated from like compounds, by learned potentials and a fit to DFT's volumes"}, "values": {"band_gap_eV": 1.88, "gap_type": "indirect", "valence_top_at": "zone-boundary point k = (0.5, 0, 0.5)", "conduction_bottom_at": "zone-boundary point k = (1, 0, 0)", "least_direct_gap_eV": 2.22, "least_direct_gap_at": "zone-boundary point k = (0.5, 0, 0.5)", "band_gap_with_spin_orbit_eV": 1.84}, "ground_state": {"method": "r²SCAN+rVV10", "program": "dft", "energy_above_hull_meV_per_atom": 0, "band_gap_eV": 1.08, "band_gap_with_spin_orbit_eV": 1.04, "magnetic_order": "antiferromagnetic"}, "notes_on_the_results": {"notes": ["The gap with spin–orbit coupling is HSE06's, less the 0.04 eV that the coupling takes from the gap in r²SCAN+rVV10 on this structure."]}, "run_times": {"this_property": ["HSE06 single point with band energies (7 atoms, 45 k-points, bands at 5 k-points, spin-polarised): 37 s on 16 vCPUs (Intel Xeon)."]}}